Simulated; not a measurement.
{"formula": "Ti6NiSn2", "space_group": "P-62m", "property": "orbital make-up of the electronic states", "method": {"name": "r²SCAN, with Löwdin's projections of the states", "program": "our DFT code", "known_error": "In our tests on 61 crystals, our DFT code and VASP agreed within 0.05 eV on a centre and 1 point on a share nine times in ten, but another choice of orbitals often changes a share by 10 to 60% of itself, and typically moves a centre by 0.1 eV, or by 0.3 for an early metal's d and 0.7 for a metal's p."}, "notes": ["Our DFT code projects the states on free atoms' orbitals, made orthogonal by Löwdin's method, and our own script averages over energy, so counts and shares are approximate.", "A shell's centre is the mean energy of the middle 80% of its filled states, over all its element's atoms, and its marks are the means around their 10% and 90% points. Its count includes its share of the bonds, so a formally empty shell has one too.", "Energies are from the Fermi level, and states are counted down to −12 eV, or −17 for Ti 3d, Sn 5s and Sn 5p. A shell may have gaps between its marks, so its centre is a mean and needn't be a level. Weight in a distant band can pull a mark far out, and the centre too.", "Densities of states are of both spins, and are converged to about 5%, except beside narrow peaks and in dips. Those at the Fermi level are averaged over about 0.1 eV, so beside a steep edge they take in its tail.", "The rest of the states lies in shells that aren't named, such as most elements' outer s, or in no orbital, as between the atoms. Most metals' empty p shells aren't projected on, so their neighbours' counts and shares take in part of that weight.", "These states are calculated without spin–orbit coupling, which would split Sn 5p.", "The remaining notes are on the crystal's structure and ground state.", "r²SCAN can give a metal moments that are too large, or that the real one lacks, and can choose the wrong order."], "values": {"filled_shells": {"Ti 3d": {"electrons_per_atom": 2.9, "centre_eV": -1.4, "lower_mark_eV": -3.6, "upper_mark_eV": -0.3}, "Ni 3d": {"electrons_per_atom": 8.7, "centre_eV": -2.92, "lower_mark_eV": -3.5, "upper_mark_eV": -1.8}, "Sn 5s": {"electrons_per_atom": 1.4, "centre_eV": -8.05, "lower_mark_eV": -9.5, "upper_mark_eV": -4.5}, "Sn 5p": {"electrons_per_atom": 3.2, "centre_eV": -2.99, "lower_mark_eV": -5.3, "upper_mark_eV": -1.2}}, "states_at_the_fermi_level_per_eV_per_atom": 0.57, "mean_states_per_eV_per_atom_in_ranges_from_the_fermi_level": {"−1.5 to 0 eV": 1.07, "−0.3 to 0 eV": 0.65, "0 to 0.3 eV": 0.72, "0 to 1.5 eV": 1.07}, "shares_at_the_fermi_level_percent": {"Ti 3d": 84, "Sn 5p": 5, "Ni 3d": 5, "the rest": 6}, "states_at_the_fermi_level_per_eV_per_atom_of_its_element": {"Ti 3d": 0.71, "Ni 3d": 0.25, "Sn 5s": 0.008, "Sn 5p": 0.14}}, "structure": {"cell": {"a": 7.454, "c": 3.293}, "sites": [["Ti", "3f", 0.3829, 0, 0], ["Ti", "3g", 0.7587, 0, 0.5], ["Ni", "1a", 0, 0, 0], ["Sn", "2d", "1/3", "2/3", 0.5]], "relaxed_in": "r²SCAN", "starting_structure": "a calculated one from the Alexandria database"}, "ground_state": {"method": "r²SCAN", "program": "our DFT code", "energy_above_hull_meV_per_atom": 30, "magnetic_order": "antiferromagnetic"}, "notes_on_the_results": {"notes": ["Within 1.5 eV of the Fermi level the density of states, per eV and atom and averaged over about 0.1 eV, is highest (1.63) at −0.60 eV. It stays above half of that from −1.28 to −0.28 eV. Within 1.5 eV of the Fermi level it is lowest (0.56) at −0.05 eV."]}, "run_times": {"this_property": ["Our DFT code, r²SCAN single point with density of states (18 atoms, 6×6×6 k-mesh, 11×11×11 k-mesh for the density of states, spin-polarised): 3.1 min on 16 vCPUs (AMD EPYC)."]}}